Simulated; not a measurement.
{"property": "binding energies and charge levels of a defect pair", "host": "monoclinic ZrO₂", "formula": "ZrO2", "space_group": "P2_1/c", "defect": "Mg on a site of Zr next to Y on a site of Zr", "symbol": "Mg_Zr–Y_Zr", "method": "The defects' values and the gaps are calculated by DFT, and not measured. The main ones are the hybrid HSE06's, with PBE0's and r²SCAN's beside them where those were obtained. The program is the DFT code, a plane-wave PAW code, at 420 eV, with one mean-value k-point in each supercell. In every functional the cell is held at r²SCAN's lattice, and the host's sites and the distances between them are r²SCAN's. At each charge r²SCAN relaxed many starts in the small cell (sites, bonds made or broken, spins and random moves), and the best of those in the main cell. HSE06 then relaxed the best few at the charges that might be stable, with further starts where a carrier might settle on one atom. PBE0, whose gap is wider, relaxed HSE06's lowest states again. Charged cells have Kumagai and Oba's correction (Phys. Rev. B 89, 195205), by our own code, with the static permittivity. Band edges are the perfect crystal's in the same functional, a hybrid's from a coarse mesh plus r²SCAN's change to a fine one, and they aren't shifted to the measured gap. As a check of the size, r²SCAN's lowest structures were relaxed again in the large cell. There is no spin–orbit coupling, dispersion term or vibrational energy. Each run's spin is collinear and fixed. Open shells with no net spin were tried only on dangling bonds in a covalent crystal, or where some moments had turned over by themselves. Holes on separate anions were mostly tried only with parallel spins, so their net spin is undecided.", "known_error": "Against 60 measured levels of pairs, most of them in Si and none a deep one in an oxide, this method's HSE06 missed by 0.09 eV on average and by at most 0.42, so close levels or spins may be in the wrong order, and 14 of the 60 came out metastable or at or beyond a band's edge. Against 18 measured binding energies HSE06 missed by 0.21 eV on average and by at most 0.74, nearly always binding too strongly. Other functionals' values weren't checked against measurements. Levels in wide-gap oxides and nitrides are probably less sure, since they move with the share of exact exchange. The large cell moved about 95% of r²SCAN's levels and bindings by 0.09 eV or less, though it tends to move a layered host's further. Searching 61 defects again, with three times the random moves, found a lower state in HSE06 for 5 of them, by 0.2 to 0.5 eV, and at 7 of 183 stable charges.", "definitions": "The two parts are nearest neighbours of their kinds of site, and an interstitial lies beside its partner or on an atom beside it. A binding energy is the separate parts' energy less the pair's, so it's positive where they attract. At a fixed charge the parts share it in the cheapest way that their counted states allow, which may leave a hole (h⁺) or an electron (e⁻) to the crystal. At a given Fermi level each has its own stable charge, and electrons come and go at that level. A neutral defect is the lowest of its neutral state and its charged ones with their carriers given to the crystal, at the band's edge or self-trapped. Each charge has the lowest sites, shape and spin that were found for it, so a level may join states on unlike sites. Levels are thermodynamic. Stable charges, structures and unlabelled values are HSE06's. A level at or just beyond an edge is of a localised state, and may lie inside the real gap, above all where HSE06's is too narrow. Another functional's values are for the same charges, from its own valence band, and may lie outside its own gap. They're left out where no such state was obtained in it, or its lowest isn't counted. A state isn't counted if a carrier has over 30% of its weight spread on the far half of the atoms, so shallow, hydrogen-like levels are missing, and such a donor or acceptor shows as charged across the gap. Nor is one in which the host breaks down at an extreme charge, by joining its anions with more holes than the parts bring or by further atoms leaving their sites, though most that have a milder charge's shape do count, as do most pairs with v_O at +2. Such states weren't searched in full. A state's energy is its cell's less the perfect cell's, with its electrons exchanged at the valence band's top and no reservoir for its atoms. Its nearest atoms are in Å from its middle. An atom's moment is the spin in its share of the cell, which can be a neighbour's dangling bond's. A small v is a vacancy.", "notes_with_values_in_HSE06_unless_they_name_another_method": ["Some of these results are doubtful; see the notes after them."], "band_gap_eV": {"HSE06": 5.21, "PBE0": 5.97, "r2SCAN": 4.16}, "binding_energies": {"at_fixed_charge": [{"reaction": "Mg_Zr(+1) + Y_Zr(+1) → Mg_Zr–Y_Zr(+2)", "doubt": "Undecided, since in HSE06 it would move by -1.3 eV with the rearranged states that aren't counted.", "binding_eV": {"HSE06": 0.8, "PBE0": 0.81}}, {"reaction": "Mg_Zr(+1) + Y_Zr(0) → Mg_Zr–Y_Zr(+1)", "doubt": "Undecided, since in HSE06 it would move by -0.8 eV with the rearranged states that aren't counted.", "binding_eV": {"HSE06": 0.87, "PBE0": 0.89}}, {"reaction": "Mg_Zr(+1) + Y_Zr(-1) → Mg_Zr–Y_Zr(0)", "binding_eV": {"HSE06": 0.64, "PBE0": 0.64}}, {"reaction": "Mg_Zr(0) + Y_Zr(-1) → Mg_Zr–Y_Zr(-1)", "binding_eV": {"HSE06": 0.2, "PBE0": 0.2, "r2SCAN": 0.22, "r2SCAN_in_the_large_cell": 0.23}}, {"reaction": "Mg_Zr(-2) + Y_Zr(-1) → Mg_Zr–Y_Zr(-3)", "binding_eV": {"HSE06": -0.25, "PBE0": -0.25, "r2SCAN": -0.25, "r2SCAN_in_the_large_cell": -0.27}}], "by_fermi_level_in_HSE06": [{"fermi_level": "the host's own trapped hole's", "reaction": "Mg_Zr(+2) + Y_Zr(+1) + e⁻ → Mg_Zr–Y_Zr(+2)", "doubt": "Undecided, since in HSE06 it would move by -2.0 eV with the rearranged states that aren't counted.", "binding_eV": {"HSE06": 0.74}}, {"fermi_level": "mid-gap", "reaction": "Mg_Zr(-2) + Y_Zr(-1) → Mg_Zr–Y_Zr(-3)", "binding_eV": {"HSE06": -0.25}}, {"fermi_level": "the conduction band's bottom", "reaction": "Mg_Zr(-2) + Y_Zr(-1) → Mg_Zr–Y_Zr(-3)", "binding_eV": {"HSE06": -0.25}}], "between_neutral_defects_in_HSE06": {"binding_eV": {"HSE06": 0.82}, "with_their_carriers_in_the_crystal": []}, "further_apart_in_r2SCAN": {"charge": -3, "about": "Some pairings beyond nearest neighbours, on the nearest pair's kinds of site, each relaxed once at its spin, with no search. A negative energy means that it's bound more strongly.", "pairings": [{"sites_apart_Å": 4.56, "energy_above_the_nearest_pair_eV": {"r2SCAN": -0.03}}]}}, "stable_charges_in_HSE06": [2, 1, 0, -1, -3], "charge_transition_levels": [{"transition": "(+2/+1)", "above_valence_band_eV": {"HSE06": 0.24, "PBE0": 0.6}, "below_conduction_band_in_HSE06_eV": 4.97}, {"transition": "(+1/0)", "above_valence_band_eV": {"HSE06": 0.71, "PBE0": 1.11, "r2SCAN": 0.05, "r2SCAN_in_the_large_cell": 0.05}, "below_conduction_band_in_HSE06_eV": 4.5}, {"transition": "(0/-1)", "above_valence_band_eV": {"HSE06": 1.11, "PBE0": 1.48, "r2SCAN": 0.45, "r2SCAN_in_the_large_cell": 0.45}, "below_conduction_band_in_HSE06_eV": 4.1}, {"transition": "(-1/-3)", "above_valence_band_eV": {"HSE06": 1.58, "PBE0": 1.97, "r2SCAN": 0.8, "r2SCAN_in_the_large_cell": 0.82}, "below_conduction_band_in_HSE06_eV": 3.63}], "levels_of_metastable_charges_between": [{"transition": "(-1/-2)", "above_valence_band_eV": {"HSE06": 1.99, "r2SCAN": 1.11}, "below_conduction_band_in_HSE06_eV": 3.21}, {"transition": "(-2/-3)", "above_valence_band_eV": {"HSE06": 1.17, "r2SCAN": 0.5}, "below_conduction_band_in_HSE06_eV": 4.04}], "parts_alone": {"Mg_Zr": {"stable_charges_in_HSE06": [2, 1, 0, -2], "charge_transition_levels": [{"transition": "(+2/+1)", "above_valence_band_eV": {"HSE06": 0.23, "PBE0": 0.61}, "below_conduction_band_in_HSE06_eV": 4.98}, {"transition": "(+1/0)", "above_valence_band_eV": {"HSE06": 0.66, "PBE0": 1.04}, "below_conduction_band_in_HSE06_eV": 4.55}, {"transition": "(0/-2)", "above_valence_band_eV": {"HSE06": 1.36, "PBE0": 1.74, "r2SCAN": 0.57, "r2SCAN_in_the_large_cell": 0.57}, "below_conduction_band_in_HSE06_eV": 3.85}], "levels_of_metastable_charges_between": [{"transition": "(0/-1)", "above_valence_band_eV": {"HSE06": 1.71, "PBE0": 2.09, "r2SCAN": 0.77, "r2SCAN_in_the_large_cell": 0.79}, "below_conduction_band_in_HSE06_eV": 3.5}, {"transition": "(-1/-2)", "above_valence_band_eV": {"HSE06": 1.0, "PBE0": 1.39, "r2SCAN": 0.36, "r2SCAN_in_the_large_cell": 0.35}, "below_conduction_band_in_HSE06_eV": 4.2}]}, "Y_Zr": {"stable_charges_in_HSE06": [1, 0, -1], "charge_transition_levels": [{"transition": "(+1/0)", "above_valence_band_eV": {"HSE06": 0.31, "PBE0": 0.68}, "below_conduction_band_in_HSE06_eV": 4.9}, {"transition": "(0/-1)", "above_valence_band_eV": {"HSE06": 0.48, "PBE0": 0.86}, "below_conduction_band_in_HSE06_eV": 4.73}]}}, "states": [{"method": "HSE06", "charge": 2, "stable_for_fermi_levels_eV": [0.0, 0.24], "net_spin_μB": 3, "structure": "One Mg lies 0.44 Å from a 7-fold site of Zr, with 6 O at 2.01 to 2.32 Å. One Y lies on a 7-fold site of Zr, with 7 O at 2.16 to 2.42 Å. Those two atoms are 3.75 Å apart. Of the host's other atoms, these have drawn together: O–O from 2.80 to 1.31 Å. Of the host's other atoms, these have drawn apart: O–Zr from 2.16 to 3.00 Å. Its largest moments, in μB, are 0.91 on O, 0.83 on O, 0.46 on O and 0.45 on O.", "energy_eV": {"HSE06": 2605.517}, "of_which_Kumagai_Oba_correction_eV": 0.047, "nearest_atoms": ["Mg 1.46 -0.10 1.18", "Y -1.46 0.10 -1.18", "O 1.93 1.26 2.59", "O 2.59 -1.41 0.00", "O 2.24 1.33 -0.15", "O -0.40 0.79 0.81", "O 2.05 -1.39 2.74", "O -0.14 1.66 -1.86", "O -2.18 -1.42 -2.60", "O -2.95 1.30 -0.05", "O -2.58 1.23 -2.81", "O -0.03 -1.86 0.98", "O -2.63 -1.49 0.13", "O -0.03 -1.66 -0.32", "O 4.23 1.56 3.40"], "next_state_found": {"method": "HSE06", "higher_by_eV": {"HSE06": 0.12}, "net_spin_μB": 3, "structure": "One Mg lies 0.42 Å from a 7-fold site of Zr, with 7 O at 1.99 to 2.58 Å. One Y lies on a 7-fold site of Zr, with 7 O at 2.16 to 2.42 Å. Those two atoms are 3.73 Å apart. Of the host's other atoms, these have drawn together: O–O from 2.80 to 1.31 Å. Of the host's other atoms, these have drawn apart: O–Zr from 2.16 to 3.01 Å. Its largest moments, in μB, are 0.90 on O, 0.79 on O, 0.45 on O and 0.45 on O."}}, {"method": "HSE06", "charge": 1, "stable_for_fermi_levels_eV": [0.24, 0.71], "net_spin_μB": 2, "structure": "One Mg lies 0.42 Å from a 7-fold site of Zr, with 6 O at 1.98 to 2.29 Å. One Y lies on a 7-fold site of Zr, with 7 O at 2.15 to 2.42 Å. Those two atoms are 3.74 Å apart. Of the host's other atoms, these have drawn together: O–O from 2.80 to 1.31 Å. Of the host's other atoms, these have drawn apart: O–Zr from 2.16 to 3.01 Å. Its largest moments, in μB, are 0.90 on O, 0.45 on O and 0.45 on O.", "energy_eV": {"HSE06": 2605.753}, "of_which_Kumagai_Oba_correction_eV": -0.039, "nearest_atoms": ["Mg 1.45 -0.11 1.17", "Y -1.45 0.11 -1.17", "O 1.86 1.26 2.55", "O 2.24 1.31 -0.15", "O 2.61 -1.41 0.00", "O -0.41 0.79 0.81", "O 2.11 -1.37 2.74", "O -0.13 1.66 -1.85", "O -2.16 -1.42 -2.59", "O -2.95 1.31 -0.04", "O -2.57 1.24 -2.80", "O -0.02 -1.85 0.98", "O -2.62 -1.48 0.14", "O -0.02 -1.64 -0.31"], "next_state_found": {"method": "HSE06", "higher_by_eV": {"HSE06": 0.31}, "net_spin_μB": 2, "structure": "One Mg lies 0.37 Å from a 7-fold site of Zr, with 7 O at 1.98 to 2.57 Å. One Y lies on a 7-fold site of Zr, with 7 O at 2.20 to 2.41 Å. Those two atoms are 3.56 Å apart. Of the host's other atoms, these have drawn together: O–O from 2.80 to 1.31 Å. Of the host's other atoms, these have drawn apart: O–Zr from 2.16 to 3.00 Å. Its largest moments, in μB, are 0.76 on O, 0.46 on O, 0.43 on O and 0.12 on O."}}, {"method": "HSE06", "charge": 0, "stable_for_fermi_levels_eV": [0.71, 1.11], "net_spin_μB": 1, "structure": "One Mg lies 0.36 Å from a 7-fold site of Zr, with 7 O at 1.98 to 2.56 Å. One Y lies on a 7-fold site of Zr, with 7 O at 2.17 to 2.40 Å. Those two atoms are 3.52 Å apart. Of the host's other atoms, these have drawn together: O–O from 2.80 to 1.31 Å. Of the host's other atoms, these have drawn apart: O–Zr from 2.16 to 3.02 Å. Its largest moments, in μB, are 0.46 on O and 0.42 on O.", "energy_eV": {"HSE06": 2606.461}, "of_which_Kumagai_Oba_correction_eV": 0, "nearest_atoms": ["Mg 1.35 -0.06 1.12", "Y -1.35 0.06 -1.12", "O 1.93 1.21 2.53", "O -0.49 0.72 0.81", "O 2.33 1.26 -0.18", "O -0.03 1.58 -1.94", "O -2.95 1.23 -0.11", "O 2.67 -1.47 -0.03", "O -2.07 -1.48 -2.60", "O 2.17 -1.43 2.72", "O 0.07 -1.97 0.94", "O -2.48 1.18 -2.83", "O -2.56 -1.57 0.11", "O 0.06 -1.71 -0.35"], "next_state_found": {"method": "HSE06", "higher_by_eV": {"HSE06": 0.05}, "net_spin_μB": 1, "structure": "One Mg lies 0.36 Å from a 7-fold site of Zr, with 7 O at 1.99 to 2.50 Å. One Y lies on a 7-fold site of Zr, with 6 O at 2.18 to 2.31 Å. Those two atoms are 3.70 Å apart. Of the host's other atoms, these have drawn together: O–O from 2.80 to 1.31 Å. Its largest moments, in μB, are 0.46 on O and 0.42 on O."}}, {"method": "HSE06", "charge": -1, "stable_for_fermi_levels_eV": [1.11, 1.58], "net_spin_μB": 0, "structure": "One Mg lies on a 7-fold site of Zr, with 7 O at 2.05 to 2.31 Å. One Y lies on a 7-fold site of Zr, with 7 O at 2.18 to 2.90 Å. Those two atoms are 3.62 Å apart. Of the host's other atoms, these have drawn together: O–O from 2.80 to 1.46 Å.", "energy_eV": {"HSE06": 2607.567}, "of_which_Kumagai_Oba_correction_eV": 0.203, "nearest_atoms": ["Mg 0.23 1.22 -1.32", "Y -0.23 -1.22 1.32", "O 0.84 2.56 0.10", "O -1.03 -0.43 -1.36", "O -1.58 2.18 -1.71", "O 1.28 2.58 -2.58", "O -1.51 0.41 2.00", "O -2.09 -2.26 0.82", "O 0.45 -2.74 2.75", "O 1.33 -0.03 0.27", "O 1.69 -0.14 -2.43", "O -0.95 -0.12 -2.78", "O 0.87 -0.09 3.00", "O 0.86 -2.80 0.02"], "next_state_found": {"method": "HSE06", "higher_by_eV": {"HSE06": 0.27}, "net_spin_μB": 0, "structure": "One Mg lies on a 7-fold site of Zr, with 7 O at 2.05 to 2.39 Å. One Y lies on a 7-fold site of Zr, with 7 O at 2.19 to 2.37 Å. Those two atoms are 3.41 Å apart. Of the host's other atoms, these have drawn together: O–O from 2.80 to 1.46 Å. Of the host's other atoms, these have drawn apart: O–Zr from 2.16 to 3.04 Å."}}, {"method": "HSE06", "charge": -2, "stable_for_fermi_levels_eV": null, "net_spin_μB": 1, "structure": "One Mg lies on a 7-fold site of Zr, with 7 O at 2.03 to 2.52 Å. One Y lies on a 7-fold site of Zr, with 7 O at 2.18 to 2.35 Å. Those two atoms are 3.68 Å apart. Its largest moments, in μB, are 0.90 on O.", "energy_eV": {"HSE06": 2609.561}, "of_which_Kumagai_Oba_correction_eV": 0.563}, {"method": "HSE06", "charge": -3, "stable_for_fermi_levels_eV": [1.58, 5.21], "net_spin_μB": 0, "structure": "One Mg lies on a 7-fold site of Zr, with 7 O at 2.03 to 2.59 Å. One Y lies on a 7-fold site of Zr, with 7 O at 2.17 to 2.37 Å. Those two atoms are 3.99 Å apart.", "energy_eV": {"HSE06": 2610.732}, "of_which_Kumagai_Oba_correction_eV": 1.073, "nearest_atoms": ["Mg 0.18 -1.46 -1.35", "Y -0.18 1.46 1.35", "O -1.52 -0.38 -1.61", "O -0.93 -3.04 -0.52", "O -0.55 -2.21 -3.23", "O 1.02 -0.13 0.12", "O -2.04 0.39 1.02", "O -1.41 3.12 2.14", "O 1.84 -2.65 -2.28", "O 0.54 -0.05 2.85", "O -1.00 2.24 -0.62", "O 1.45 2.69 0.31", "O 1.39 0.09 -2.53", "O 0.99 2.61 3.06", "O 1.49 -2.71 0.50"], "next_state_found": {"method": "HSE06", "higher_by_eV": {"HSE06": 0.05}, "net_spin_μB": 0, "structure": "One Mg lies on a 7-fold site of Zr, with 7 O at 2.04 to 2.50 Å. One Y lies on a 7-fold site of Zr, with 7 O at 2.17 to 2.36 Å. Those two atoms are 3.91 Å apart."}}], "search": {"charges_tried": [-5, -4, -3, -2, -1, 0, 1, 2], "r2SCAN_relaxations_in_the_small_cell": 476, "r2SCAN_relaxations_in_the_main_cell": 52, "HSE06_relaxations": 39}, "host_crystal": {"lattice": "relaxed in r²SCAN", "primitive_cell_Å": ["5.1540 0.0000 -0.0098", "0.0000 5.2256 0.0000", "-0.8618 0.0000 5.2606"], "atoms_Å": ["Zr 0.9036 0.2201 1.5249", "Zr 3.3885 5.0055 3.7259", "Zr 3.8195 2.8328 1.0956", "Zr 0.4727 2.3927 4.1552", "O -0.1904 3.8812 2.7459", "O 4.4826 1.3444 2.5049", "O 4.0516 1.2684 5.1352", "O 0.2405 3.9572 0.1156", "O 1.6574 0.8734 3.4432", "O 2.6348 4.3522 1.8076", "O 2.2039 3.4861 4.4379", "O 2.0883 1.7394 0.8129"], "static_permittivity_in_r2SCAN_xx_yy_zz": [22.5, 21.0, 16.8], "supercells": {"small": {"atoms": 72, "nearest_image_Å": 9.6}, "main": {"atoms": 144, "nearest_image_Å": 12.5, "matrix": [[-1, -2, -1], [1, -2, 1], [-2, 1, 1]], "k_point": [0.23, -0.23, 0.208]}, "large": {"atoms": 288, "nearest_image_Å": 16}}}, "notes_on_the_results": {"notes_with_values_in_HSE06_unless_they_name_another_method": ["Mg_Zr–Y_Zr(+2) has more bonds between the host's anions than at -3, so its further holes may be held by the rearranged host as much as by the defect.", "Mg_Zr–Y_Zr(+1) has more bonds between the host's anions than at -3, so its further holes may be held by the rearranged host as much as by the defect.", "Mg_Zr(+2) has more bonds between the host's anions than at -2, so its further holes may be held by the rearranged host as much as by the defect.", "Mg_Zr(+1) has more bonds between the host's anions than at -2, so its further holes may be held by the rearranged host as much as by the defect.", "Mg_Zr(+1) has a state in which atoms of the host have joined or left their sites to take the further holes, which isn't counted. It would lie under the less positive charges for a Fermi level below 0.91 eV. The state that is given lies 0.25 eV above it.", "Mg_Zr(+2) has a state in which atoms of the host have joined or left their sites to take the further holes, which isn't counted. It would lie under the less positive charges for a Fermi level below 0.95 eV. The state that is given lies 1.01 eV above it.", "Y_Zr(+1) has a state in which atoms of the host have joined or left their sites to take the further holes, which isn't counted. It would lie under the less positive charges for a Fermi level below 0.91 eV. The state that is given lies 1.03 eV above it.", "Y_Zr(+2) has a state in which atoms of the host have joined or left their sites to take the further holes, which isn't counted. It would lie under the less positive charges for a Fermi level below 0.67 eV.", "In HSE06 the host traps a hole by itself, 0.17 eV from the band's edge, so a further one that a defect holds no more than 0.05 eV deeper isn't counted."]}, "run_times": ["search of many r²SCAN relaxations, four at a time, in the small cell, 11 runs (72 atoms): 729 to 2,908 s each on 16 vCPUs (AMD EPYC, Intel Xeon).", "r²SCAN relaxation, in the main cell, 54 runs: 39 to 441 s each on 8 vCPUs (AMD EPYC, Intel Xeon).", "HSE06 band edges, in the primitive cell (12 atoms): 15 s on 32 vCPUs (AMD EPYC).", "r²SCAN band edges, in the primitive cell, 2 runs (12 atoms): 4 to 33 s each on 32 vCPUs (AMD EPYC).", "HSE06 relaxation, in the main cell, 40 runs: 6 to 31 s each on one H100.", "r²SCAN relaxation, in the large cell, 6 runs: 4 to 13 s each on one H100.", "PBE0 relaxation, in the main cell, 6 runs: 5 to 14 s each on one H100.", "PBE0 band edges, in the primitive cell (12 atoms): 13 s on 32 vCPUs (AMD EPYC)."]}